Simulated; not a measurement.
{"material": "amorphous SiO₂/largely crystalline HfO₂ with an oxide layer of 75% Sn and 25% Ag", "family": "dipole layers between amorphous silica and largely crystalline hafnia", "design": {"dopant": "Sn", "codopant": "Ag", "share": 25}, "added_cations_1e14_per_cm2": {"Ag": 1.81, "Sn": 5.44}, "method": "Learned potentials made this structure. NEP89 quenched the two films, and PET-MAD relaxed them, and then, with every mass set to 25 u, melted the middle of the stack at 5000 K, held it at 3200 K for 4.5 ps, cooled it to 1400 K in 9 ps and then to 100 K, and relaxed it. r²SCAN at 500 eV (PAW, Γ point, dipole correction) then relaxed it for up to 12 steps, towards 0.12 eV/Å. Atoms tagged 0 stayed where the potentials put them, and those tagged 2 moved as one body. The undoped stacks' and crystalline oxides' values were calculated beforehand in the DFT code, with the same PAW files. A threshold shift is the vacuum step of a blank, which is the same stack with a layer of HfO₂, less this stack's.", "check_against_measurements": "This method missed its check: for six elements, differences between mean shifts were 0.32 V off, where 0.25 was allowed and predicting no change gives 0.44. That supports a large change's direction, and not its size. The other quantities are unchecked. No measured shift was compared for Ag. No measured shift was compared for Sn.", "limits": "There is no silicon channel, gate metal or fixed charge, and the layer was put at the interface by hand. The potentials have no explicit long-range electrostatics. PET-MAD's energies favour large dipoles more than r²SCAN's do, so it probably exaggerates differences between layers. The slab's free faces can set its gap. The melt's height is fixed by an assumed volume for each oxide, which the added thickness mostly repeats.", "note": "This is one small glass. Its step scatters from glass to glass by 0.6 to 1.2 V, depending on the layer, so only the mean of many is a prediction. A state's shares are as the DFT code divides it among the atoms, and another division would give other shares.", "zero_of_the_shifts": "The blank only adds HfO₂ to HfO₂, which should shift nothing, yet its vacuum step lies 0.26 ± 0.05 V from that of the stack with no layer, for an unknown cause. So the zero of these shifts is unsure by about that much, and those from the blank were mostly more negative than the measured ones. This layer's mean shift is negative from the blank and positive from the stack with no layer, so the calculation doesn't show which way it moves a threshold.", "threshold_shift_of_all_cells_V": {"mean": -0.268, "standard_error": 0.071, "cells": 116, "mean_from_the_stack_with_no_layer": 0.018}, "r2SCAN": {"vacuum_step_hafnia_less_silica_eV": -0.098, "slab_gap_eV": 1.641, "highest_filled_state_shares": {"O": 0.5, "Si": 0.03, "Hf": 0.0, "Sn": 0.01, "Ag": 0.46}, "lowest_empty_state_shares": {"O": 0.53, "Si": 0.06, "Hf": 0.01, "Sn": 0.35, "Ag": 0.06}, "threshold_shift_V": -0.929, "largest_force_left_eV_per_angstrom": 0.365, "dopants": {"Ag": {"effective_coordination_number": 2.56, "oxygen_bond_angstrom": 2.29, "share_of_its_oxygens_on_Si": 1.0, "share_of_its_oxygens_on_Hf": 0.0}, "Sn": {"effective_coordination_number": 4.86, "oxygen_bond_angstrom": 2.024, "share_of_its_oxygens_on_Si": 0.38, "share_of_its_oxygens_on_Hf": 0.58}}, "Si_O_Si_bridges": 42, "oxygens_on_one_Si": 12, "O_O_bonds": 0}, "structure_from_the_learned_potentials": {"cell_angstrom": [10.5, 10.5, 29.0], "elements": "O Si O Si O O O O O O Si O Si O O O O Si O Si O O O Si O O Si O O O O Si Si Si O O Si O Si O O O O O O O Si Si Si O Si O Si Si O Si O O O O Si O Si Si O O O O O O Si O O Hf O O O O O O O Hf O O Hf O O Hf Hf Hf Hf O O O O O Hf O O O O O Hf O Hf Hf Hf O Hf O Hf Hf O O O Hf O Hf Hf O O O O Hf O O O O O O Hf O O Hf O O Hf O O Hf Hf O O O Sn O O Sn Sn O Sn O Ag O O O Ag O O O Sn Sn O O O", "tags": "100011000101101101011011100110011111000111001110001001111000010000000100112112122211122211122211212112212121122112112112212212222112221121122211111111111111111111111", "positions_angstrom": [[0.481, 3.129, 12.119], [8.499, 0.38, 6.367], [6.005, 5.307, 7.96], [9.253, 5.872, 6.902], [4.519, 9.683, 14.299], [7.041, 3.395, 9.685], [2.183, 1.842, 8.148], [8.112, 10.235, 7.811], [0.698, 2.908, 6.228], [6.659, 8.742, 9.004], [9.8, 2.844, 7.075], [9.663, 5.702, 12.16], [1.009, 2.321, 9.194], [5.594, 0.103, 7.341], [4.159, 6.72, 11.156], [8.826, 8.083, 10.545], [1.512, 9.627, 7.817], [7.737, 7.583, 9.505], [10.091, 1.973, 8.411], [0.831, 0.818, 14.185], [5.83, 5.076, 12.398], [7.318, 10.379, 5.355], [6.652, 0.836, 9.792], [5.414, 5.732, 10.952], [6.671, 8.005, 14.388], [7.854, 5.862, 6.07], [1.434, 7.113, 6.053], [5.162, 2.821, 14.981], [2.619, 8.321, 9.799], [1.994, 0.681, 5.788], [9.397, 4.352, 7.441], [3.082, 9.112, 13.87], [10.272, 1.76, 11.643], [1.69, 3.438, 13.178], [10.486, 0.396, 15.468], [2.068, 10.338, 14.033], [5.011, 2.874, 6.152], [5.503, 6.865, 5.852], [4.252, 7.87, 5.86], [6.737, 6.458, 10.266], [10.369, 0.711, 12.86], [1.159, 3.835, 9.548], [9.069, 6.907, 8.166], [4.816, 9.271, 5.144], [0.758, 1.216, 10.43], [4.785, 4.512, 10.009], [7.182, 2.11, 10.686], [2.5, 8.381, 8.208], [2.096, 2.129, 6.544], [8.59, 2.023, 6.345], [2.859, 7.661, 11.27], [5.71, 4.23, 5.571], [5.738, 3.947, 8.836], [0.546, 6.19, 12.922], [8.742, 1.941, 11.127], [5.898, 9.323, 15.028], [3.209, 3.268, 12.654], [1.685, 7.072, 7.673], [0.053, 6.23, 5.934], [9.991, 10.393, 6.061], [1.025, 9.971, 6.287], [6.217, 2.183, 11.967], [6.66, 10.376, 8.523], [6.28, 5.552, 6.359], [3.852, 8.416, 7.327], [5.303, 1.534, 5.27], [3.381, 3.003, 6.118], [5.571, 2.79, 7.697], [1.128, 8.597, 5.458], [1.374, 2.362, 14.371], [5.718, 0.02, 5.718], [2.946, 6.941, 5.367], [1.218, 2.698, 19.878], [6.515, 6.778, 16.248], [6.456, 9.261, 22.036], [8.105, 5.917, 15.23], [1.388, 7.844, 19.904], [6.454, 4.014, 22.037], [7.84, 0.823, 17.558], [8.207, 3.688, 23.848], [8.206, 8.939, 23.849], [4.704, 5.128, 22.331], [5.529, 8.66, 16.51], [4.586, 7.938, 19.959], [9.969, 1.613, 19.729], [9.955, 9.262, 22.033], [1.213, 1.246, 23.796], [8.205, 10.377, 22.323], [1.288, 4.178, 18.295], [2.966, 1.513, 19.677], [10.005, 6.704, 16.298], [9.958, 1.287, 21.842], [4.707, 1.246, 23.795], [2.952, 4.015, 22.038], [8.111, 2.627, 15.54], [10.042, 5.6, 18.041], [4.706, 10.376, 22.324], [4.796, 2.677, 19.948], [1.203, 3.686, 23.856], [3.189, 8.854, 12.272], [4.709, 6.051, 15.776], [6.455, 6.538, 21.846], [2.955, 7.792, 23.427], [8.171, 5.904, 20.195], [2.955, 2.539, 23.423], [4.727, 4.102, 18.519], [9.956, 2.541, 23.424], [3.093, 5.466, 18.143], [1.177, 9.282, 18.5], [1.201, 8.939, 23.85], [1.205, 5.126, 22.33], [10.039, 6.592, 19.773], [2.622, 7.8, 14.666], [2.958, 1.292, 21.836], [8.325, 7.899, 16.885], [3.026, 6.754, 19.724], [4.701, 3.686, 23.851], [6.364, 6.81, 19.779], [4.66, 9.438, 18.43], [9.958, 4.011, 22.037], [8.198, 1.249, 23.793], [1.241, 5.305, 20.095], [1.211, 6.498, 23.799], [1.204, 10.378, 22.322], [9.675, 8.416, 19.229], [2.96, 6.542, 21.843], [2.954, 9.266, 22.041], [9.955, 6.538, 21.846], [8.207, 6.498, 23.801], [10.381, 2.808, 17.789], [6.564, 1.588, 19.517], [6.454, 1.288, 21.837], [4.706, 8.936, 23.849], [6.456, 7.79, 23.428], [0.622, 8.174, 16.89], [8.255, 2.622, 19.825], [9.956, 7.794, 23.425], [4.752, 5.367, 20.196], [4.711, 0.121, 20.172], [6.453, 2.541, 23.421], [8.207, 5.128, 22.328], [4.706, 6.495, 23.805], [5.443, 0.677, 17.781], [6.253, 3.051, 17.826], [8.252, 6.78, 13.368], [3.095, 8.024, 17.864], [6.644, 8.618, 18.91], [5.121, 3.326, 13.124], [9.44, 1.627, 16.542], [10.148, 0.203, 18.122], [8.336, 9.47, 18.273], [10.315, 7.056, 14.141], [10.179, 5.32, 10.013], [1.176, 0.147, 20.227], [8.156, 0.098, 20.104], [6.77, 0.144, 15.098], [10.189, 9.632, 9.847], [2.824, 0.014, 18.289], [3.017, 2.987, 18.126], [6.127, 5.858, 18.04], [6.392, 1.788, 16.202], [2.908, 6.689, 16.294], [1.499, 6.944, 11.82], [1.432, 4.992, 13.561], [1.306, 5.497, 16.314]]}, "structure_after_r2SCAN": {"cell_angstrom": [10.5, 10.5, 29.0], "elements": "O Si O Si O O O O O O Si O Si O O O O Si O Si O O O Si O O Si O O O O Si Si Si O O Si O Si O O O O O O O Si Si Si O Si O Si Si O Si O O O O Si O Si Si O O O O O O Si O O Hf O O O O O O O Hf O O Hf O O Hf Hf Hf Hf O O O O O Hf O O O O O Hf O Hf Hf Hf O Hf O Hf Hf O O O Hf O Hf Hf O O O O Hf O O O O O O Hf O O Hf O O Hf O O Hf Hf O O O Sn O O Sn Sn O Sn O Ag O O O Ag O O O Sn Sn O O O", "tags": "100011000101101101011011100110011111000111001110001001111000010000000100112112122211122211122211212112212121122112112112212212222112221121122211111111111111111111111", "positions_angstrom": [[0.54, 3.226, 12.073], [8.499, 0.38, 6.367], [6.005, 5.307, 7.96], [9.253, 5.872, 6.902], [5.092, 10.212, 13.771], [7.063, 3.383, 9.642], [2.183, 1.842, 8.148], [8.112, 10.235, 7.811], [0.698, 2.908, 6.228], [6.746, 8.717, 8.993], [9.8, 2.844, 7.075], [9.986, 6.174, 12.015], [1.026, 2.359, 9.159], [5.594, 0.103, 7.341], [4.562, 7.043, 10.95], [8.77, 8.2, 10.676], [1.512, 9.627, 7.817], [7.853, 7.573, 9.452], [10.091, 1.973, 8.411], [1.09, 0.895, 14.057], [5.894, 5.207, 12.326], [7.318, 10.379, 5.355], [6.7, 0.821, 9.8], [5.585, 5.812, 10.87], [7.389, 8.792, 13.641], [7.854, 5.862, 6.07], [1.434, 7.113, 6.053], [5.647, 3.308, 14.922], [2.684, 8.412, 9.76], [1.994, 0.681, 5.788], [9.397, 4.352, 7.441], [3.625, 9.581, 13.562], [10.338, 1.838, 11.625], [1.743, 3.59, 13.129], [10.732, 0.509, 15.326], [2.517, 10.722, 13.847], [5.011, 2.874, 6.152], [5.503, 6.865, 5.852], [4.252, 7.87, 5.86], [6.988, 6.373, 10.187], [10.591, 0.736, 12.769], [1.231, 3.875, 9.432], [9.069, 6.907, 8.166], [4.816, 9.271, 5.144], [0.804, 1.291, 10.405], [4.835, 4.592, 10.01], [7.218, 2.125, 10.673], [2.5, 8.381, 8.208], [2.096, 2.129, 6.544], [8.59, 2.023, 6.345], [3.217, 7.878, 11.182], [5.71, 4.23, 5.571], [5.738, 3.947, 8.836], [0.906, 6.456, 12.806], [8.786, 1.954, 11.142], [6.54, 9.974, 14.462], [3.279, 3.395, 12.672], [1.685, 7.072, 7.673], [0.053, 6.23, 5.934], [9.991, 10.393, 6.061], [1.025, 9.971, 6.287], [6.209, 2.255, 11.906], [6.66, 10.376, 8.523], [6.28, 5.552, 6.359], [3.852, 8.416, 7.327], [5.303, 1.534, 5.27], [3.381, 3.003, 6.118], [5.571, 2.79, 7.697], [1.128, 8.597, 5.458], [1.403, 2.526, 14.344], [5.718, 0.02, 5.718], [2.946, 6.941, 5.367], [2.012, 3.342, 19.506], [7.222, 7.401, 15.91], [7.282, 9.906, 21.683], [8.49, 6.547, 14.598], [2.209, 8.495, 19.552], [7.28, 4.659, 21.684], [8.636, 1.411, 17.16], [9.033, 4.333, 23.495], [9.032, 9.584, 23.496], [5.53, 5.773, 21.978], [6.297, 9.274, 15.937], [5.422, 8.574, 19.629], [10.786, 2.251, 19.406], [10.781, 9.907, 21.68], [2.039, 1.891, 23.443], [9.031, 11.022, 21.97], [2.093, 4.807, 17.94], [3.783, 2.161, 19.332], [10.847, 7.401, 16.017], [10.784, 1.932, 21.489], [5.533, 1.891, 23.442], [3.778, 4.66, 21.685], [8.858, 3.151, 15.14], [10.853, 6.264, 17.7], [5.533, 11.021, 21.971], [5.615, 3.308, 19.591], [2.029, 4.331, 23.503], [3.484, 9.222, 11.985], [5.47, 6.631, 15.417], [7.282, 7.183, 21.493], [3.781, 8.437, 23.074], [8.993, 6.563, 19.825], [3.781, 3.184, 23.07], [5.552, 4.704, 18.151], [10.782, 3.186, 23.071], [3.909, 6.094, 17.809], [1.994, 9.957, 18.196], [2.027, 9.584, 23.497], [2.031, 5.771, 21.977], [10.869, 7.237, 19.441], [3.326, 8.245, 14.366], [3.784, 1.937, 21.482], [9.128, 8.488, 16.45], [3.852, 7.393, 19.403], [5.527, 4.331, 23.498], [7.178, 7.417, 19.425], [5.46, 10.068, 18.1], [10.784, 4.656, 21.684], [9.024, 1.894, 23.44], [2.064, 5.955, 19.735], [2.038, 7.143, 23.446], [2.03, 11.023, 21.969], [10.479, 9.044, 18.826], [3.786, 7.187, 21.49], [3.78, 9.911, 21.688], [10.781, 7.183, 21.493], [9.033, 7.143, 23.448], [11.193, 3.469, 17.349], [7.393, 2.214, 19.191], [7.28, 1.933, 21.484], [5.533, 9.58, 23.496], [7.282, 8.435, 23.075], [1.496, 8.798, 16.554], [9.076, 3.253, 19.462], [10.782, 8.439, 23.072], [5.589, 6.002, 19.824], [5.521, 0.751, 19.805], [7.279, 3.186, 23.068], [9.033, 5.773, 21.975], [5.532, 7.14, 23.452], [6.26, 1.264, 17.428], [7.089, 3.653, 17.477], [8.804, 7.557, 12.925], [3.943, 8.652, 17.525], [7.439, 9.185, 18.419], [5.227, 3.503, 13.059], [10.232, 2.244, 16.184], [10.979, 0.878, 17.825], [9.139, 10.095, 17.882], [10.851, 7.631, 13.824], [10.363, 5.356, 10.0], [2.011, 0.789, 19.881], [8.933, 0.706, 19.72], [7.315, 0.844, 14.553], [10.174, 9.784, 9.806], [3.633, 0.661, 17.936], [3.828, 3.616, 17.78], [6.943, 6.46, 17.665], [7.149, 2.349, 15.878], [3.714, 7.267, 16.031], [2.035, 6.972, 11.792], [1.444, 5.126, 13.522], [2.119, 6.088, 15.972]]}, "run_times": ["melt and quench of 2 cells with the learned potential PET-MAD, 64 runs (165 atoms): 2,189 to 5,012 s each on 4 vCPUs (AMD EPYC, Intel Xeon).", "r²SCAN relaxation, 127 runs (165 atoms): 136 to 1,533 s each on 16 vCPUs (AMD EPYC, Intel Xeon).", "HSE06 single point, 4 runs (165 atoms): 758 to 1,166 s each on 16 vCPUs (Intel Xeon)."]}